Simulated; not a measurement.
{"material": "amorphous Zr₅₀N₃₅Ta₁₀B₅", "nominal_atomic_percent": {"B": 5.0, "N": 35.0, "Ta": 10.0, "Zr": 50.0}, "how_its_cells_were_made": "The learned potential PET-MAD-S 1.6 cooled 6 melts of about 100 atoms (starting temperature 4400 to 4500 K) at 120 to 370 K/ps, with its pressure corrected to DFT's, to 45% of their starting temperature, and then to 300 K in a few ps. VASP, in r²SCAN at one k-point, without spin, then relaxed each glass's atoms and volume at 0 K. Springs keep nitrogen atoms from pairing while a cell is hot, so a real melt might lose that nitrogen as gas. So fast a quench leaves more disorder than a real glass has, and the composition may really crystallise or unmix.", "cell": "Number 6 of 6. One cell's values scatter about the glass's.", "atoms_in_the_cell": {"B": 5, "N": 35, "Ta": 10, "Zr": 50}, "structure": {"method": "A learned potential's quench, relaxed in r²SCAN by VASP.", "cubic_cell_side_angstrom": 11.536, "positions_angstrom": {"B": [[6.03, 7.53, 8.62], [7.08, 1.02, 7.52], [10.25, 0.98, 0.83], [0.24, 7.09, 9.68], [1.86, 4.05, 0.23]], "N": [[7.77, 3.09, 1.62], [1.45, 1.42, 8.4], [8.42, 7.13, 7.16], [7.5, 9.38, 0.81], [5.07, 1.21, 4.85], [1.41, 2.59, 5.52], [9.71, 5.82, 1.64], [3.08, 8.87, 4.22], [9.31, 5.37, 4.45], [2.18, 1.15, 1.84], [7.82, 7.45, 2.69], [0.39, 10.13, 4.24], [10.05, 1.41, 8.31], [9.64, 11.53, 4.24], [3.52, 7.85, 9.41], [7.99, 9.36, 5.12], [5.77, 1.62, 0.44], [0.0, 9.32, 7.2], [0.26, 3.8, 11.38], [5.32, 9.86, 5.98], [2.58, 10.53, 7.63], [1.39, 10.07, 10.15], [5.47, 7.6, 7.27], [5.86, 5.62, 1.22], [3.95, 6.5, 3.41], [6.51, 11.26, 3.03], [4.47, 3.36, 2.69], [2.54, 0.16, 4.79], [4.59, 4.58, 7.01], [0.81, 6.28, 3.31], [7.38, 11.32, 10.67], [4.75, 10.55, 10.08], [1.43, 9.54, 1.27], [3.66, 7.22, 0.69], [7.78, 2.03, 4.59]], "Ta": [[0.98, 5.62, 7.81], [7.91, 3.97, 5.02], [3.7, 6.5, 7.68], [0.24, 8.64, 11.32], [1.56, 2.98, 9.75], [10.63, 1.91, 10.28], [2.69, 4.04, 6.3], [9.27, 10.56, 0.06], [4.78, 7.98, 5.28], [7.99, 1.52, 0.09]], "Zr": [[2.28, 7.78, 2.3], [4.93, 4.94, 4.57], [10.27, 6.96, 3.35], [6.98, 11.47, 5.22], [3.37, 9.2, 11.25], [9.67, 5.48, 6.72], [5.55, 2.53, 6.44], [6.7, 9.26, 10.3], [10.11, 9.79, 5.49], [7.73, 7.18, 4.82], [3.6, 2.11, 0.62], [0.3, 5.64, 1.26], [2.15, 6.53, 5.0], [2.82, 0.16, 9.54], [4.2, 3.93, 9.15], [7.24, 8.99, 7.08], [10.85, 10.29, 2.43], [8.01, 6.31, 9.46], [9.21, 1.61, 2.96], [5.98, 11.02, 0.98], [7.71, 5.23, 2.38], [10.73, 4.99, 9.68], [5.2, 6.63, 10.68], [6.15, 2.05, 2.99], [6.29, 3.79, 0.05], [9.56, 3.89, 0.59], [5.56, 7.54, 2.13], [0.91, 11.47, 0.2], [0.01, 2.75, 7.3], [3.11, 2.19, 3.93], [0.03, 4.13, 4.35], [0.28, 0.87, 4.72], [2.32, 6.29, 10.54], [8.01, 9.62, 2.92], [2.16, 10.84, 2.83], [0.05, 11.27, 8.22], [2.75, 1.06, 6.73], [9.19, 1.36, 6.19], [1.61, 8.62, 8.58], [8.57, 11.39, 8.86], [0.56, 2.48, 1.66], [5.78, 0.98, 9.64], [4.59, 10.73, 4.11], [10.06, 8.22, 8.41], [8.26, 3.03, 8.82], [8.85, 7.59, 0.62], [6.51, 5.59, 7.2], [1.78, 9.73, 5.74], [4.48, 9.54, 8.09], [3.68, 5.09, 1.67]]}}, "density": {"method": "The volume that VASP's r²SCAN gave after the learned potential's quench.", "known_error": "Against 31 measured amorphous metals it was 3% high on average, and its root-mean-square error in a change was 9%.", "g_per_cm3": 7.48}, "resistivity": {"method": "Calculated by the Kubo–Greenwood formula, in r²SCAN without spin, by our plane-wave PAW DFT code, at 500 eV on a shifted 3×3×3 mesh. The formula's delta function is broadened to a half-width of 0.1 eV at 1/e of its height. The conductivity is averaged over the axes. The structure is VASP's relaxed one, with no thermal motion, so the temperature enters only by the Fermi function. Spin–orbit coupling, localisation beyond the cell, and a real sample's impurities, voids and surfaces are left out.", "known_error": "It narrowly missed our bar on 93 measured amorphous metals with under 40% of Mn, Fe and Co. It was about 10% low on average, and the root-mean-square error of the logarithm was 26% (32% among films), against 53% for one constant. By a split made afterwards, the 71 that are based on transition metals give 21% against 28%, with 83% of clearly different pairs in the right order, where our bar is 85%. All ten that measure over 300 µΩ cm came out at 0.4 to 0.7 of that. Only one of the 93 held nitrogen, and none was a boride or phosphide of an early transition metal.", "cautions": ["Some of these results are doubtful; see the notes after them."], "at_300_k_microohm_cm": 279.0, "at_other_broadenings_microohm_cm": {"0.05 eV": 320.0, "0.2 eV": 267.0, "0.4 eV": 249.0}, "notes_on_the_results": {"cautions": ["In this cell, the program found no broadening at which the conductivity is level at 300 K.", "The ten checked alloys that were calculated at over 200 µΩ cm came out at 0.5 to 1.4 of their measured values, and mostly too low."]}}, "density_of_states": {"method": "Our sums over the same levels, in r²SCAN without spin, by our plane-wave PAW DFT code, each broadened by exp(−x²/s²) with s = 0.15 eV, and counting both spins.", "known_error": "It wasn't checked against measurements. A measured Sommerfeld coefficient is larger than the bare one, by the electrons' coupling to vibrations and spins.", "at_the_fermi_level_per_ev_and_atom": 0.48}, "run_times": ["r²SCAN ground state and Kubo–Greenwood sums in our DFT code (100 atoms): 187 s on 16 vCPUs (AMD EPYC)."]}